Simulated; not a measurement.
{"formula": "Zr3Co2CuAl3", "space_group": "P-62m", "property": "altermagnetism and spin splitting", "method": {"name": "r²SCAN", "program": "dft", "known_error": "Its classing of a given order agreed with a second analysis for all 137 antiferromagnets in our tests, and r²SCAN overstated the largest splitting by 40% in the one metal that we set against photoemission (Yang et al., arXiv:2405.12575)."}, "notes": ["The remaining notes are on the crystal's structure and ground state.", "r²SCAN can give a metal moments that are too large, or that the real one lacks, and can choose the wrong order."], "caution": "Some of these results are doubtful; see the notes after them.", "structure": {"cell": {"a": 7.062, "c": 3.348}, "sites": [["Zr", "3f", 0.4072, 0, 0], ["Co", "2d", "1/3", "2/3", 0.5], ["Cu", "1a", 0, 0, 0], ["Al", "3g", 0.7426, 0, 0.5]], "relaxed_in": "r²SCAN", "starting_structure": "a calculated one from the Open Quantum Materials Database"}, "values": {"is_altermagnet": true, "largest_spin_moment_within_a_sphere_μB": 1.22, "wave_type": "i", "mean_splitting_in_the_top_1_eV_of_filled_states_eV": 0.011, "mean_splitting_in_the_bottom_1_eV_of_empty_states_eV": 0.019, "largest_splitting_in_those_filled_states_eV": 0.113, "largest_spin_polarisation_of_a_current_percent": 0, "is_clearly_below_other_sorts_of_order": null, "best_other_order_less_best_altermagnet_meV_per_magnetic_atom": 29}, "ground_state": {"method": "r²SCAN", "program": "dft", "energy_above_hull_meV_per_atom": 0, "magnetic_order": "antiferromagnetic"}, "notes_on_the_results": {"notes": ["Those differ slightly, which adds to the error of any difference between the runs, and can by itself fail a check.", "In the calculated order, spins are parallel out to 3.35 Å, and opposed in all of the Co–Co pairs at 4.08 Å and in all at 5.28 Å. The real crystal's pattern can be another.", "It is an altermagnet, of i-wave type. No translation or inversion takes one spin's atoms to the other's, but a twofold rotation does. So the two spins' bands are split, with a sign that changes across six surfaces through Γ. Of the orders that were searched, the best that isn't an altermagnet lies 29 meV per Co higher. That compares the best order of each sort on the structure and k-points of the search's rougher runs, and so leaves out what each gains by relaxing. An order that alternates from cell to cell is no altermagnet. For each of the 3 distinct ways to double the cell, the one that is most like this order was also run, with no atom moved from this order's own relaxed structure. The lowest of those, which alternates across the (100) planes, lies 30 meV per Co higher. The energy that is given for the best other order counts the lowest of the doubled cells too.", "The splittings leave out spin–orbit coupling, and are between each band and the same band of the other spin at its k-point. A mean splitting is over a mesh of 1,009 k-points that is skewed to keep off the planes where symmetry allows no splitting. The largest splitting found in the top 1 eV of the filled states is 0.11 eV, between −0.78 and −0.67 eV from the Fermi level, at a point near k = (0.29, 0.14, 0.22). Bands are paired in order of energy, which understates a splitting where they cross. By its symmetry, a current is unpolarised in every direction. Here k is in the reciprocal axes of the conventional cell."]}, "run_times": {"this_property": ["r²SCAN single point with band energies (9 atoms, 735 k-points, bands at 504 k-points, spin-polarised): 35 s on 16 vCPUs (AMD EPYC).", "r²SCAN single point (9 atoms, 432 k-points, spin-polarised): 28 s on 4 vCPUs (AMD EPYC).", "r²SCAN single point, 3 runs (18 atoms, spin-polarised): from 35 s (6×6×6 k-mesh) to 50 s (216 k-points) on 16 vCPUs (AMD EPYC), summing to 2.2 min.", "r²SCAN single point, 2 runs (18 atoms, spin-polarised): 46 s (6×6×6 k-mesh) and 56 s (216 k-points) on 16 vCPUs (AMD EPYC).", "Together these used 74 vCPU-minutes."]}}